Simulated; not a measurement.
{"formula": "La3BiTe3", "space_group": "R-3", "property": "Seebeck coefficient against doping and temperature", "of": {"carriers": "holes"}, "method": {"name": "Boltzmann equation at a constant relaxation time, on r²SCAN's bands with spin–orbit coupling and without rVV10", "program": "The DFT code and BoltzTraP2 26.3.1", "known_error": "In our tests on 18 doped crystals with gaps under 1 eV in r²SCAN, it missed 76 measured coefficients by 24 μV/K in the median, and nine in ten by under 100."}, "notes": ["BoltzTraP2 interpolated the bands from 155 k-points that symmetry leaves distinct, and misses further points near the edges by about 3 meV.", "The undoped values hang on the gap, and the coefficient above all on the assumption that electrons and holes have the same relaxation time. At 300 K they hold only for a perfect crystal, since a real one's defects can outnumber so few carriers.", "Each mass is that of one parabolic band with as many holes and the same conductivity or Seebeck coefficient. Those are of the holes alone, and count the undoped crystal's own among them.", "The values without an axis are for grains of all orientations side by side.", "While one sign of carrier conducts, the coefficient depends on how the relaxation time changes with energy, and not on its length. The second set of values has scattering in proportion to the density of states, which in doped crystals missed measurements by more, nearly always falling short, and sometimes had the wrong sign.", "The highest power factor is sought among the dopings of 10¹⁷ to 10²¹ per cm³ that give the coefficient the carriers' own sign, and leave the Fermi level within 0.5 eV of the gap.", "Doping only moves the Fermi level in the static crystal's bands, which is crude at 10²¹ per cm³. Phonon drag and polarons are left out, and whether the crystal can be so doped or so heated isn't calculated.", "The remaining notes are on the crystal's structure and ground state.", "The ground state's two gaps alone don't show whether spin–orbit coupling has inverted the bands.", "Without spin–orbit coupling, the gap in r²SCAN+rVV10 of a compound of Pb, Bi or Po can be far wider than the real one, as it is in PbTe and Bi₂Te₃.", "With spin–orbit coupling a gap in r²SCAN+rVV10 is usually too narrow, unless the bands are inverted, so it needn't be nearer the real one than the gap without."], "caution": "Some of these results are doubtful; see the notes after them.", "values": {"net_doping_per_cm3": [1e+18, 1e+19, 1e+20, 1e+21], "seebeck_coefficient_microvolt_per_K": {"300 K": [502, 309, 137, 24], "600 K": [24, 340, 211, 55], "900 K": [-73, 8, 226, 86]}, "seebeck_coefficient_with_scattering_by_density_of_states_microvolt_per_K": {"300 K": [426, 235, 81, -30], "600 K": [-86, 247, 146, -14], "900 K": [-111, -57, 150, 18]}, "seebeck_coefficient_by_axis_microvolt_per_K": {"a": {"300 K": [502, 308, 136, 20], "600 K": [149, 360, 209, 51], "900 K": [28, 105, 236, 82]}, "c": {"300 K": [515, 329, 165, 61], "600 K": [-409, 58, 253, 102], "900 K": [-328, -309, 104, 128]}}, "conductivity_over_relaxation_time_1e18_per_ohm_m_s": {"300 K": [0.039, 0.38, 3.4, 17], "600 K": [0.14, 0.31, 2.6, 14], "900 K": [0.81, 0.79, 1.9, 11]}, "conductivity_over_relaxation_time_by_axis_1e18_per_ohm_m_s": {"a": {"300 K": [0.056, 0.55, 4.9, 23], "600 K": [0.17, 0.43, 3.7, 19], "900 K": [0.87, 0.91, 2.6, 15]}, "c": {"300 K": [0.0041, 0.04, 0.4, 3.8], "600 K": [0.096, 0.062, 0.38, 3.3], "900 K": [0.68, 0.56, 0.43, 2.6]}}, "undoped_seebeck_coefficient_microvolt_per_K": {"300 K": -98, "600 K": -75, "900 K": -82}, "undoped_seebeck_coefficient_with_scattering_by_density_of_states_microvolt_per_K": {"300 K": -270, "600 K": -159, "900 K": -116}, "undoped_seebeck_coefficient_by_axis_microvolt_per_K": {"a": {"300 K": 100, "600 K": 54, "900 K": 18}, "c": {"300 K": -713, "600 K": -430, "900 K": -330}}, "undoped_conductivity_over_relaxation_time_1e18_per_ohm_m_s": {"300 K": 0.0015, "600 K": 0.15, "900 K": 0.81}, "undoped_conductivity_over_relaxation_time_by_axis_1e18_per_ohm_m_s": {"a": {"300 K": 0.0017, "600 K": 0.16, "900 K": 0.87}, "c": {"300 K": 0.0011, "600 K": 0.12, "900 K": 0.7}}, "undoped_carriers_of_each_sign_per_cm3": {"300 K": 1.6e+16, "600 K": 2.1e+18, "900 K": 1.7e+19}, "fermi_level_below_the_valence_band_top_eV": {"300 K": [-0.09, -0.02, 0.06, 0.23], "600 K": [-0.19, -0.12, 0.01, 0.2], "900 K": [-0.21, -0.18, -0.06, 0.16]}, "conductivity_mass_in_electron_masses": {"300 K": [0.73, 0.74, 0.83, 1.7], "600 K": [1.0, 1.0, 1.1, 2.1], "900 K": [1.5, 1.5, 1.6, 2.6]}, "seebeck_mass_in_electron_masses": {"300 K": [1.1, 1.1, 1.2, 0.78], "600 K": [1.1, 1.1, 1.1, 0.92], "900 K": [1.2, 1.2, 1.2, 1.0]}, "highest_power_factor_over_relaxation_time_1e10_W_per_m_K2_s": {"300 K": 6.4, "600 K": 12, "900 K": 13}, "doping_at_that_power_factor_per_cm3": {"300 K": 9e+19, "600 K": 2e+20, "900 K": 3e+20}, "seebeck_coefficient_at_that_power_factor_microvolt_per_K": {"300 K": 142, "600 K": 173, "900 K": 171}, "gap_of_these_bands_eV": 0.37}, "structure": {"cell": {"a": 9.545, "c": 19.482}, "sites": [["La", "18f", 0.0128, 0.3855, 0.4215], ["Bi", "6c", 0, 0, 0.1613], ["Te", "18f", 0.0094, 0.2748, 0.5916]], "relaxed_in": "r²SCAN+rVV10", "starting_structure": "a calculated one from the Alexandria database"}, "ground_state": {"method": "r²SCAN+rVV10", "program": "dft", "energy_above_hull_meV_per_atom": 106, "magnetic_order": "none"}, "notes_on_the_results": {"notes": ["The undoped crystal's own electrons and holes change the coefficient by 10 μV/K or more up to 10¹⁹ per cm³ at 600 K and up to 10²⁰ at 900 K, and the second set's often at heavier doping and lower temperature too. Those values, of which some even have their sign reversed, hang on the gap, and on giving electrons and holes the same relaxation time. r²SCAN usually makes a gap too narrow. HSE06 gives these bands a gap of 0.49 eV.", "The bands have a gap of 0.37 eV, against a gap of 0.69 eV without spin–orbit coupling. r²SCAN puts empty f bands too low and filled ones too high, so these results would be unreliable if the narrow f bands of La lay near a band edge, which this calculation doesn't tell.", "Within 0.3 eV of their top, the valence bands have maxima at the zone-boundary point k = (0, 0, 1.5) (one valley) and at Γ (one valley, 0.27 eV lower). Here k is in the reciprocal axes of the conventional cell. Valleys with a barrier of under 15 meV between them count as one."]}, "run_times": {"this_property": ["r²SCAN single point, 2 runs (14 atoms): 21 s (3×3×3 k-mesh) and 50 s (80 k-points) on 4 vCPUs (AMD EPYC).", "r²SCAN single point with band energies, 3 runs (14 atoms, 50 k-points): from 12 s to 30 s (both of those: bands at 45 k-points) on 16 vCPUs (AMD EPYC), summing to 58 s.", "r²SCAN+SOC single point with band energies, 4 runs (14 atoms, 50 k-points): from 5.0 min (bands at 16 k-points) to 6.9 min (bands at 89 k-points) on 16 vCPUs (AMD EPYC), summing to 23 min.", "BoltzTraP2, band interpolation and Boltzmann transport (14 atoms, 9 bands, 155 irreducible k-points): 5 s on 4 vCPUs (AMD EPYC).", "BoltzTraP2, band interpolation and search for valleys (14 atoms, 9 bands, 155 irreducible k-points): 4 s on 4 vCPUs (AMD EPYC).", "Together these used 6.4 vCPU-hours."]}}